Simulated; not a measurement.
{"title": "Solution and diffusion of He in amorphous Ta₃₆Si₁₄N₅₀", "host": "amorphous Ta₃₆Si₁₄N₅₀", "guest": "He", "method": "Plane-wave PAW DFT in VASP 6.6.1, as means over periodic cells of 100 to 120 atoms that learned potentials quenched. The learned potential PET-MAD-S 1.6 mapped the guest's sites and hops. r²SCAN chose among them, and relaxed the lowest site and the highest saddle. PBEsol and RPBE are single points on those structures, scaled to their own volumes of the host, and may themselves prefer others. The searches, relaxations and vibrations used 400 eV, the k-point (¼, ¼, ¼), Gaussian smearing of 0.15 eV and, for most elements, cheaper PAW files. The final single points used 500 eV, a shifted 2×2×2 mesh and smearing of 0.1 eV, extrapolated to none, with the files He_GW, N_GW_new, Si, Ta_pv. Atoms were moved without spin. r²SCAN's final run was repeated from starting moments for the glass alone, and for another structure if that or a rough test of its own gained over 0.01 eV. The lower counts, and the other methods have no spin. r²SCAN favours moments, so a few μB in a cell needn't mean that the real glass is magnetic. The potential's own forces on the glass alone were subtracted from it, and we added weak springs against the glass's rearrangements, which it puts too low. Sites and tops were ranked by DFT's single points, less the potential's estimate of their further relaxation, and it also chose the steps of DFT's relaxations. The highest saddle was converged on DFT's forces, has a negative curvature along its mode, and was relaxed to both sides. The energies of the other sites and tops are r²SCAN's single points at structures that the potential relaxed, and so are too high, and can lie over the converged saddle. The chain's neighbours and jumps are all the potential's, and its sample of places is spread evenly over the potential's ranking.", "lab_check": "This sort of case hasn't been checked against measurements. For H in metallic glasses, the same calculation mostly gave barriers that were too high, by 30 to 80%, and too low a D.", "known_errors": "Six cells with H, O or F were repeated in r²SCAN in four ways: on a 3×3×3 mesh, at 600 eV with more exact PAW files, relaxed on the final settings, and in a second program (our DFT code). The activation energy of diffusion moved by at most 0.08 eV or 6%, and the solution energy by at most 0.03 eV or 14% for H, and 0.11 eV or 3% for O and F. The search can err by more. A harder map, from another seed, changed neither energy in three cells with H. In six with O or F it left the solution energy alone, and changed the activation energy by −7 to +3%, or once by −13% through a fall of the glass's own. In three with Cl it moved the solution energy by −0.9 to +0.2 eV (up to 70%), and the activation energy by −8 to +39%. Relaxing four more sites in DFT gave a lower total energy in 2 of 12 cells with O or F, by 8 and 24% of the activation energy, perhaps through falls of the glass's own. No other guest had these tests. They came before a further search, with the guest in each host atom's place, which a cell names if it had it. Between the cells of one glass, the activation energy of diffusion has a standard deviation of about 15%. The solution energy's is 0.06 eV for H in alloys and 0.2 eV in nitrides and carbides (of a typical 0.4 eV), 0.2 to 0.3 eV for N, O and F (about 10%), 0.3 to 0.4 eV for B, C and Cl (35 to 50%), and 0.2, 0.45 and 0.7 eV for He, S and Ar (about 20%). Br's is 0.7 eV, as large as its typical value. A smaller difference between two hosts may be chance.", "the_host": {"cells": "3 periodic cells with no surface, chosen from four or five for a low energy and no strong Bragg peak, though so small a cell can be partly ordered or demixed. Learned potentials quenched them from the melt (NEP89, under 1 GPa, at about 500 K/ps; PET-MAD-S 1.6 at about 200 K/ps), with springs to keep hot anions from pairing. The learned PET-MAD-S 1.6 annealed each briefly and kept whichever of 320 or more local disturbances, swaps of unlike atoms among them, lowered it, and r²SCAN relaxed it to about zero stress, in our DFT code, which also gave its density and modulus. Such a glass can still settle further, and a deposited film can be more porous, less pure or crystalline.", "atoms_in_a_cell": {"N": 56, "Si": 16, "Ta": 40}, "density_g_cm3": 10.23, "rough_bulk_modulus_GPa": 190.0, "N_within_2.2_Å_of_a_Si_by_cell": [2.3, 2.4, 2.4]}, "definitions": "The guest is one added, neutral atom in a cell of fixed size. No atom is taken out, so a slow reaction with the film could end lower. Its solution energy is that of the lowest site found, over the glass and one atom's share of He gas, in the same method. The activation energy of permeation is that of the highest saddle on the lowest chain of hops found that repeats without end, in whichever direction is easiest, from the same zero, and can be negative. That of diffusion is the difference of the two. Both are for a dilute guest that has found the lowest site, with no pores, surfaces or other guests, and none of the three includes vibrations. A chain restores the glass once in each period, so any easier way that leaves it changed, as by trading places with its atoms, is missed. Sites at which the potential shows that the glass has had a fall of its own aren't used. Where DFT still finds that the glass's moves at the site or the saddle lower it without the guest, that energy counts from the lower glass. The guest's own damage can hide such a fall, and none is taken out of the total energies of the chain and the other places. Vibrations are the guest's own, harmonic, with the host held, and at the saddle the two highest count. All three can be real there, since the unstable mode also moves the host. A zero-point term is to be added to its energy. D can be off by several orders of magnitude, and by most when cold. It's the chain's mean squared jump times the quantum harmonic rate from the lowest site over the highest saddle, with no tunnelling, no other sites filled and no other saddles. Its mean over the cells is geometric. A partial volume comes from the rise in pressure and the host's rough bulk modulus, and so does the estimated change at a relaxed volume, which isn't included in any value. Neighbours are at most 15% farther than the nearest atom, or 28% once each distance is divided by the sum of the two covalent radii. atoms_near gives the x, y and z from the guest, in Å, of the atoms within 3.4 Å. Charges are Bader's.", "means_over_the_cells": {"solution_energy_eV": {"r²SCAN": 0.69, "PBEsol": 0.64, "RPBE": 0.85}, "activation_energy_of_permeation_eV": {"r²SCAN": 3.3, "PBEsol": 3.13, "RPBE": 3.4}, "activation_energy_of_diffusion_eV": {"r²SCAN": 2.61, "PBEsol": 2.49, "RPBE": 2.55}, "zero-point_terms_eV": {"r²SCAN": {"solution_energy": 0.07, "activation_energy_of_permeation": 0.1, "activation_energy_of_diffusion": 0.03}}, "log10_of_D_in_m²_per_s": {"25 °C": {"r²SCAN": -51.3, "PBEsol": -49.2, "RPBE": -50.4, "spread": 2.0}, "100 °C": {"r²SCAN": -42.3, "PBEsol": -40.7, "RPBE": -41.6, "spread": 1.6}, "400 °C": {"r²SCAN": -26.4, "PBEsol": -25.5, "RPBE": -26.0, "spread": 0.9}}, "log10_of_the_ideal_gas's_pressure_in_bar_that_half_fills_the_lowest_site": {"25 °C": {"r²SCAN": 18.1, "PBEsol": 17.2, "RPBE": 20.7, "spread": 3.5}, "100 °C": {"r²SCAN": 15.7, "PBEsol": 14.9, "RPBE": 17.7, "spread": 2.8}, "400 °C": {"r²SCAN": 11.3, "PBEsol": 10.9, "RPBE": 12.4, "spread": 1.6}}}, "methods_agree_on_the_sign_of": {"solution_energy": true, "activation_energy_of_permeation": true}, "methods'_spread_as_a_%_of_the_activation_energy_of_diffusion": 5, "by_cell": {"cell 1": {"search": "On the potential, 220 starts, 100 shakes of the lower sites and 124 rough paths gave sites at 39 places over 1 Å apart, and 20 saddles. No saddles were found to join 3 of the paths that were refined, which count by their highest points. In its further search for the lowest site, 1451 starts had the guest in a host atom's place, and that atom in a hole beside it.", "solution_energy_eV": {"r²SCAN": 0.67, "PBEsol": 0.62, "RPBE": 0.8}, "activation_energy_of_permeation_eV": {"r²SCAN": 3.68, "PBEsol": 3.68, "RPBE": 3.8}, "activation_energy_of_diffusion_eV": {"r²SCAN": 3.01, "PBEsol": 3.06, "RPBE": 3.0}, "r²SCAN": {"lowest_site": {"neighbours_Å": "N 2.28, N 2.34, N 2.46, Ta 2.74, Ta 3.01, Ta 3.28, Ta 3.39", "charge_e": -0.05, "cell's_moment_μB": {"with_the_guest": 0.0, "glass_alone": 0.0}, "wavenumbers_per_cm": "184, 315, 544", "partial_volume_Å³": 2.8, "estimated_change_at_a_relaxed_volume_eV": -0.02, "host's_largest_move_Å": "N 0.13", "without_the_guest": "the glass relaxes back", "atoms_near": "N 0.31 1.47 1.72; N 0.82 -2.01 -0.86; N -1.61 -0.35 -1.83; N 1.03 0.64 -2.33; N -2.19 0.33 1.46; Si 1.81 -0.88 -1.79; Ta -2.32 1.25 -0.74; Si -1.75 -1.30 1.80; Si -1.34 1.76 1.91; Ta -1.17 -2.22 -1.66; N -0.31 -1.69 2.62; N -2.36 -2.12 0.36; Ta 1.78 0.48 2.71; Ta 1.58 2.82 1.03"}, "highest_saddle": {"neighbours_Å": "Ta 1.84, Si 2.06", "charge_e": -0.08, "cell's_moment_μB": {"with_the_guest": 0.0, "glass_alone": 0.0}, "wavenumbers_per_cm": "293, 482, 1031", "partial_volume_Å³": 9.4, "estimated_change_at_a_relaxed_volume_eV": -0.1, "host's_largest_move_Å": "Si 1.09", "without_the_guest": "the glass relaxes back", "atoms_near": "Ta 1.25 0.39 -1.29; Si -1.19 -0.91 1.42; N 0.01 2.09 -0.59; N -0.32 -1.25 -1.88; N 2.09 0.70 0.69; Ta 0.74 0.35 2.52; Ta -2.20 -1.35 -1.05; N 2.21 -1.62 -0.94; Ta -1.45 1.86 -1.91; Ta 2.59 -1.37 1.03; N -2.91 0.59 -1.12; N 0.33 1.11 -2.99; Ta -1.02 2.86 1.08; Si -1.77 0.98 2.64"}, "total_energies_over_the_lowest_site's_on_the_searches'_settings_eV": {"an_even_sample_of_the_places": [["4 N, 1 Si, 3 Ta", 0.04], ["6 N, 1 Ta", 0.42], ["5 N, 1 Si, 1 Ta", 0.63], ["3 N, 2 Ta", 1.01], ["2 N, 2 Ta", 2.01], ["3 N, 1 Si, 3 Ta", 1.89], ["3 N, 1 Si, 2 Ta", 2.52], ["4 N, 1 Si, 1 Ta", 2.41], ["2 N, 1 Si, 2 Ta", 2.95], ["1 N, 1 Si, 2 Ta", 3.68]], "one_period_of_the_chain": [{"from": "4 N, 1 Ta", "site_eV": 0.76, "jump_Å": 5.1, "through": "1 Si, 1 Ta", "converged_saddle_eV": 2.99}, {"from": "2 N, 1 Si, 2 Ta", "site_eV": 2.95, "jump_Å": 1.7, "saddle": "none on the potential"}, {"from": "2 N, 1 Si, 2 Ta", "site_eV": 1.76, "jump_Å": 2.4, "through": "1 N, 2 Ta", "top_eV": 2.28}, {"from": "1 N, 1 Ta", "site_eV": 1.96, "jump_Å": 2.0, "through": "2 N, 1 Ta", "top_eV": 2.12}, {"from": "3 N, 2 Ta", "site_eV": 1.01, "jump_Å": 3.4, "through": "3 N, 2 Ta", "top_eV": 2.98}, {"from": "2 N, 2 Ta", "site_eV": 0.41, "jump_Å": 4.6, "through": "2 N, 1 Ta", "top_eV": 1.71}, {"from": "4 N, 1 Si, 3 Ta", "site_eV": 0.04, "jump_Å": 0.0, "saddle": "none on the potential"}, {"from": "4 N, 1 Si, 3 Ta", "site_eV": 0.19, "jump_Å": 3.7, "through": "3 N, 1 Ta", "rough_path's_top_eV": 1.89}, {"from": "2 N, 2 Ta", "site_eV": 1.76, "jump_Å": 2.0, "through": "2 N, 2 Ta", "top_eV": 1.96}, {"from": "1 N, 1 Si, 2 Ta", "site_eV": 1.55, "jump_Å": 3.1, "through": "1 N, 1 Si, 5 Ta", "top_eV": 1.62}]}}}, "cell 2": {"search": "On the potential, 220 starts, 100 shakes of the lower sites and 124 rough paths gave sites at 41 places over 1 Å apart, and 26 saddles. No saddles were found to join 3 of the paths that were refined, which count by their highest points. Of its 61 minima, 1 wasn't used, as the glass there had made a move that, on the potential, also lowers it without the guest. In its further search for the lowest site, 1438 starts had the guest in a host atom's place, and that atom in a hole beside it.", "solution_energy_eV": {"r²SCAN": 0.58, "PBEsol": 0.53, "RPBE": 0.76}, "activation_energy_of_permeation_eV": {"r²SCAN": 3.5, "PBEsol": 3.19, "RPBE": 3.64}, "activation_energy_of_diffusion_eV": {"r²SCAN": 2.92, "PBEsol": 2.66, "RPBE": 2.88}, "r²SCAN": {"lowest_site": {"neighbours_Å": "N 2.48, N 2.52, N 2.54, N 2.55, N 2.57, N 2.59, Si 2.66, Ta 2.68, Ta 2.77, N 2.80, Ta 2.93, Ta 3.16, Ta 3.18, Ta 3.22", "charge_e": -0.06, "cell's_moment_μB": {"with_the_guest": 0.0, "glass_alone": 0.0}, "wavenumbers_per_cm": "307, 393, 431", "partial_volume_Å³": 1.4, "estimated_change_at_a_relaxed_volume_eV": -0.01, "host's_largest_move_Å": "N 0.04", "without_the_guest": "the glass relaxes back", "atoms_near": "N -1.08 2.13 -0.64; N 1.16 -1.05 -1.98; N -1.08 -2.14 -0.84; N 0.47 0.24 2.50; N 1.46 -1.85 1.03; N 1.64 1.86 0.72; Si -0.52 -1.28 -2.27; Ta -2.47 -1.02 0.14; Ta 2.29 0.13 1.55; N -1.94 -0.22 -2.00; Ta 1.03 2.47 -1.18; Si -1.50 1.46 -2.18; N -1.51 -1.95 1.92; N 0.10 1.47 -2.77; Ta -1.55 -0.06 2.75; Ta -0.20 -3.08 0.75; Si -2.36 2.08 0.53; Ta 2.26 -2.13 -0.83; N -1.69 1.97 2.10"}, "highest_saddle": {"neighbours_Å": "Ta 1.88, N 1.96, N 1.97, N 1.99, N 2.16, Ta 2.29, Ta 2.41", "charge_e": -0.07, "cell's_moment_μB": {"with_the_guest": 0.0, "glass_alone": 0.0}, "wavenumbers_per_cm": "109, 887, 968", "partial_volume_Å³": 0.0, "estimated_change_at_a_relaxed_volume_eV": 0.0, "host's_largest_move_Å": "N 0.46", "without_the_guest": "the glass relaxes back", "atoms_near": "Ta 1.25 -0.98 -1.02; N -0.88 -1.32 -1.15; N -1.21 1.53 0.25; N 1.92 0.12 0.48; N -0.57 -0.34 2.05; Ta 0.43 1.58 1.60; Ta -2.37 -0.16 0.41; N 0.65 0.68 -2.30; Ta -1.47 0.71 -2.09; N 0.98 2.98 -0.02; N -0.61 -2.98 1.33"}, "total_energies_over_the_lowest_site's_on_the_searches'_settings_eV": {"an_even_sample_of_the_places": [["3 N, 1 Ta", 0.68], ["3 N, 1 Ta", 1.11], ["1 N, 2 Ta", 1.12], ["1 N, 1 Ta", 1.7], ["3 N, 1 Si, 1 Ta", 1.78], ["2 N, 2 Ta", 2.43], ["2 N, 4 Ta", 2.98], ["2 N, 3 Ta", 3.1], ["1 N, 2 Ta", 3.38], ["2 N, 3 Ta", 4.0]], "one_period_of_the_chain": [{"from": "3 N, 2 Ta", "site_eV": 1.25, "jump_Å": 2.7, "through": "4 N, 3 Ta", "converged_saddle_eV": 2.94}, {"from": "5 N, 5 Ta", "site_eV": 2.64, "jump_Å": 0.5, "through": "4 N, 5 Ta", "top_eV": 2.77}, {"from": "2 N, 2 Ta", "site_eV": 2.89, "jump_Å": 3.5, "through": "4 N, 3 Ta", "converged_saddle_eV": 2.6}, {"from": "4 N, 1 Si, 6 Ta", "site_eV": 0.95, "jump_Å": 0.1, "saddle": "none on the potential"}, {"from": "4 N, 1 Si, 5 Ta", "site_eV": 0.02, "jump_Å": 3.6, "through": "4 N, 1 Si, 5 Ta", "top_eV": 1.42}, {"from": "3 N, 1 Si, 2 Ta", "site_eV": 1.53, "jump_Å": 2.7, "through": "1 N, 2 Ta", "top_eV": 2.44}, {"from": "2 N, 1 Ta", "site_eV": 1.08, "jump_Å": 0.9, "through": "5 N, 2 Ta", "top_eV": 1.13}, {"from": "5 N, 2 Ta", "site_eV": 1.16, "jump_Å": 1.6, "through": "4 N, 1 Si, 3 Ta", "top_eV": 1.26}, {"from": "4 N, 1 Si, 1 Ta", "site_eV": 0.96, "jump_Å": 3.4, "through": "3 N, 1 Ta", "top_eV": 2.24}, {"from": "3 N, 1 Ta", "site_eV": 2.08, "jump_Å": 0.1, "saddle": "none on the potential"}, {"from": "3 N, 1 Ta", "site_eV": 2.18, "jump_Å": 1.6, "through": "4 N, 4 Ta", "top_eV": 2.22}, {"from": "4 N, 2 Ta", "site_eV": 2.03, "jump_Å": 0.3, "through": "4 N, 2 Ta", "top_eV": 2.04}]}}}, "cell 3": {"search": "On the potential, 220 starts, 100 shakes of the lower sites and 100 rough paths gave sites at 42 places over 1 Å apart, and 20 saddles. No saddles were found to join 1 of the paths that were refined, which count by their highest points. In its further search for the lowest site, 1439 starts had the guest in a host atom's place, and that atom in a hole beside it.", "solution_energy_eV": {"r²SCAN": 0.82, "PBEsol": 0.77, "RPBE": 0.99}, "activation_energy_of_permeation_eV": {"r²SCAN": 2.72, "PBEsol": 2.51, "RPBE": 2.77}, "activation_energy_of_diffusion_eV": {"r²SCAN": 1.9, "PBEsol": 1.75, "RPBE": 1.78}, "r²SCAN": {"lowest_site": {"neighbours_Å": "N 2.31, Ta 2.34, N 2.35, N 2.44, N 2.45, Ta 2.73", "charge_e": -0.05, "cell's_moment_μB": {"with_the_guest": 0.0, "glass_alone": 0.0}, "wavenumbers_per_cm": "298, 348, 557", "partial_volume_Å³": 2.9, "estimated_change_at_a_relaxed_volume_eV": -0.01, "host's_largest_move_Å": "N 1.66", "without_the_guest": "the glass relaxes to another state, at -0.21 eV on the searches' settings", "atoms_near": "N -0.78 1.75 -1.29; Ta 1.64 -1.01 1.33; N -0.24 -1.15 2.03; N 2.43 -0.07 -0.21; N -0.56 -1.44 -1.90; N -1.32 1.88 1.39; Ta -1.86 0.11 -1.99; Si -0.44 2.70 0.14; N -2.75 -0.45 -0.36; N 1.39 1.12 2.31; Si 0.98 -1.07 -2.59; Ta -0.54 0.57 2.92; Si -0.80 -2.96 -1.07; Si 2.71 -1.62 -1.07; Ta -3.00 1.57 0.16"}, "highest_saddle": {"neighbours_Å": "Si 1.85, N 1.93, N 2.03, Si 2.11, Ta 2.63, Ta 2.69", "charge_e": -0.1, "cell's_moment_μB": {"with_the_guest": 0.0, "glass_alone": 0.0}, "wavenumbers_per_cm": "206i, 706, 936", "partial_volume_Å³": 6.1, "estimated_change_at_a_relaxed_volume_eV": -0.04, "host's_largest_move_Å": "N 0.40", "without_the_guest": "the glass relaxes back", "atoms_near": "Si -0.49 1.73 0.45; N -0.47 -1.01 -1.57; N 1.73 -1.00 0.35; Si 0.88 -0.63 1.81; N 0.29 1.00 1.88; N 0.67 2.08 -0.84; N -0.38 -1.83 1.82; Ta -2.31 -0.58 -1.11; Ta 1.08 -2.18 -1.13; Si -2.07 -2.07 1.62; N -3.11 -1.02 0.74"}, "total_energies_over_the_lowest_site's_on_the_searches'_settings_eV": {"an_even_sample_of_the_places": [["5 N, 1 Si, 2 Ta", 0.38], ["3 N, 2 Si, 4 Ta", 0.62], ["3 N, 1 Si, 2 Ta", 1.11], ["4 N, 1 Si, 1 Ta", 1.27], ["3 N, 2 Ta", 1.71], ["2 N, 2 Ta", 2.02], ["2 N, 4 Ta", 2.58], ["1 N, 2 Ta", 3.19], ["2 Ta", 2.94], ["1 Ta", 3.03]], "one_period_of_the_chain": [{"from": "5 N, 4 Ta", "site_eV": 0.6, "jump_Å": 5.0, "through": "3 N, 2 Si, 2 Ta", "converged_saddle_eV": 2.13}, {"from": "5 N, 2 Si, 3 Ta", "site_eV": 0.95, "jump_Å": 1.6, "through": "3 N, 2 Si, 1 Ta", "top_eV": 1.53}, {"from": "3 N, 1 Si, 1 Ta", "site_eV": 1.5, "jump_Å": 3.0, "through": "2 N, 1 Si, 1 Ta", "top_eV": 1.64}, {"from": "5 N, 1 Si, 3 Ta", "site_eV": 0.31, "jump_Å": 2.7, "through": "3 N, 1 Si, 3 Ta", "top_eV": 0.62}, {"from": "3 N, 2 Si, 4 Ta", "site_eV": 0.62, "jump_Å": 2.6, "through": "3 N, 2 Ta", "top_eV": 1.67}, {"from": "3 N, 1 Ta", "site_eV": 1.5, "jump_Å": 2.6, "through": "2 N, 1 Si, 2 Ta", "top_eV": 1.88}, {"from": "3 N, 1 Si, 2 Ta", "site_eV": 1.03, "jump_Å": 2.6, "through": "1 N, 1 Si, 4 Ta", "top_eV": 1.65}, {"from": "2 N, 1 Ta", "site_eV": 1.25, "jump_Å": 2.4, "through": "3 N, 4 Ta", "top_eV": 1.57}, {"from": "3 N, 1 Si, 2 Ta", "site_eV": 1.11, "jump_Å": 1.9, "through": "3 N, 4 Ta", "top_eV": 1.17}]}}}}, "doubts": ["Some of these results are doubtful; see the notes after them."], "notes_on_the_results": {"doubts": ["In cell 2, the guest at another site set off a fall of the glass's own, of 0.40 eV in r²SCAN on the searches' settings, so this cell isn't fully settled. Counted from that lower glass, the site was less deep. That glass's own saddles weren't calculated, so the activation energies are unsure by about as much as the fall.", "In cell 3, some or all of the glass's moves at the lowest site lead, without the guest, to a state 0.16 eV lower in r²SCAN. That energy counts from the lower glass, and the values that rest on it are unsure by as much.", "In cell 3, at the lowest site one of the host's N atoms has moved 1.7 Å, to another place. The search can miss lower sites of that sort, and the way to this one wasn't calculated."]}, "run_times": ["r²SCAN relaxation of the glass alone, in VASP, 3 runs (112 atoms): 391 to 497 s each on 16 vCPUs (AMD EPYC).", "a map of the guest's sites and hops on the learned potential PET-MAD-S 1.6, 3 runs (113 atoms): 1,873 to 4,811 s each on 32 vCPUs (Intel Xeon).", "r²SCAN single points, relaxations and vibrations at the guest's sites, in VASP, 6 runs (113 atoms): 428 to 1,872 s each on 32 vCPUs (AMD EPYC, Intel Xeon).", "final r²SCAN single point without spin, in VASP, 11 runs (112 to 113 atoms): 602 to 1,268 s each on 32 vCPUs (AMD EPYC, Intel Xeon).", "final r²SCAN single point with spin, in VASP, 3 runs (112 atoms): 1,306 to 1,982 s each on 32 vCPUs (AMD EPYC, Intel Xeon).", "r²SCAN single points with and without spin, in VASP, 8 runs (112 to 113 atoms): 406 to 936 s each on 16 vCPUs (AMD EPYC, Intel Xeon).", "final PBEsol single point without spin, in VASP, 11 runs (112 to 113 atoms): 255 to 756 s each on 32 vCPUs (AMD EPYC, Intel Xeon).", "final RPBE single point without spin, in VASP, 11 runs (112 to 113 atoms): 288 to 556 s each on 32 vCPUs (AMD EPYC, Intel Xeon).", "r²SCAN relaxation of the glass with its guest taken out, in VASP, 11 runs (112 atoms): 210 to 939 s each on 16 vCPUs (AMD EPYC, Intel Xeon).", "r²SCAN single points, saddles and vibrations along the guest's chains of hops, in VASP, 3 runs (113 atoms): 3,725 to 9,795 s each on 32 vCPUs (AMD EPYC).", "the guest in the host's atoms' places, on the learned potential PET-MAD-S 1.6, 3 runs (113 atoms): 2,796 to 4,111 s each on 32 vCPUs (AMD EPYC).", "r²SCAN single points of the guest's gas or crystal, in VASP (1 atoms): 38 s on 16 vCPUs (Intel Xeon).", "PBEsol single points of the guest's gas or crystal, in VASP (1 atoms): 30 s on 16 vCPUs (AMD EPYC).", "RPBE single points of the guest's gas or crystal, in VASP (1 atoms): 28 s on 16 vCPUs (AMD EPYC)."]}